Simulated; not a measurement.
{"formula": "LiZnP", "space_group": "F-43m", "property": "relaxed structure and ground state", "method": {"name": "HSEsol", "program": "dft", "in_general": "The crystal is relaxed with density functional theory in a plane-wave PAW code, using HSEsol, a hybrid of PBEsol with a quarter of exact exchange at short range, with spin. DFT starts from a learned potential's guess (PET-MAD or PET-OMat) where that lies near the starting structure, and from the starting structure too where the guess goes far. A few collinear magnetic orders are tried wherever a moment survives, and the relaxation keeps the starting symmetry unless such an order lowers it. All this is at 0 K, for perfectly ordered crystals, without zero-point energy, spin–orbit coupling, a Hubbard U or long-range dispersion forces. Here r²SCAN relaxes each crystal first and searches its magnetic orders. HSEsol then relaxes it again on a coarser k-mesh, and its energy is corrected to the usual mesh by the change that r²SCAN shows between the two. In HSE06, where we tested it, that leaves an error of about 2 meV per atom in an insulator, and up to 20 in a metal. Where both functionals give a crystal no moments and a gap of over 0.15 eV, and r²SCAN shows that the coarser mesh displaces its structure, that is corrected in the same way.", "caveats": ["HSEsol keeps HSE06's screening length, which HSE06's authors chose partly by its agreement with 13 solids' measured band gaps, and this crystal may have been among them."]}, "values": {"volume_Å3_per_atom": 15.26, "density_g_per_cm3": 3.75, "formation_energy_eV_per_atom": -0.637, "band_gap_eV": 1.78, "least_direct_gap_eV": 2.57, "magnetic_order": "none"}, "structure": {"cell": {"a": 5.679}, "sites": [["Li", "4a", 0, 0, 0], ["Zn", "4b", 0.5, 0.5, 0.5], ["P", "4c", 0.25, 0.25, 0.25]], "relaxed_in": "HSEsol", "starting_structure": "a measured one from the Crystallography Open Database", "before_relaxation": {"space_group": "F-43m", "cell": {"a": 5.779}, "sites": [["Li", "4a", 0, 0, 0], ["Zn", "4b", 0.5, 0.5, 0.5], ["P", "4c", 0.25, 0.25, 0.25]]}}, "measured": ["Measured at an unlisted temperature: a = 5.779 Å (Monatshefte für Chemie 80, 734, 1949; COD 1538772). The relaxed volume is 5.1% smaller."], "notes_on_the_results": {"notes": ["Relaxed LiZnP: space group F-43m, 3 atoms in the primitive cell, 15.26 Å³ per atom, 3.75 g/cm³", "Neighbours: Li has 4 P at 2.46 Å and 6 Zn at 2.84 Å [LiP₄ tetrahedron]. Zn has 4 P at 2.46 Å and 6 Li at 2.84 Å [ZnP₄ tetrahedron]. P has 4 Li at 2.46 Å and 4 Zn at 2.46 Å [PLi₄Zn₄ cube].", "Formation energy: −0.637 eV per atom, from bcc Li (space group Im-3m), hcp Zn (space group P6_3/mmc) and black P (space group Cmce; measured enthalpies start from red P or else from white P, which lies higher).", "Magnetism: no moments.", "r²SCAN had relaxed the crystal to 15.48 Å³ per atom.", "Band gap (HSEsol): 1.78 eV, indirect, from Γ to X. The least direct gap is 2.57 eV, at Γ. On this structure r²SCAN's gap is 1.56 eV, and its least direct gap is 2.25 eV."]}, "run_times": {"this_calculation": ["r²SCAN single point, 4 runs (3 atoms): from 2 s (5×5×5 k-mesh) to 4 s (6×6×6 k-mesh, spin-polarised) on 4 vCPUs (AMD EPYC), summing to 12 s.", "r²SCAN relaxation (3 atoms, 6×6×6 k-mesh, 4 steps): 3 s on 4 vCPUs (AMD EPYC).", "HSEsol relaxation (3 atoms, 5×5×5 k-mesh, 4 steps): 11 s on 16 vCPUs (AMD EPYC).", "r²SCAN single point with band energies, 2 runs (3 atoms, 6×6×6 k-mesh): 2 s (bands at 52 k-points) and 2 s (bands at 5 k-points) on 4 vCPUs (AMD EPYC).", "HSEsol single point with band energies (3 atoms, 6×6×6 k-mesh, bands at 1 k-point): 20 s on 16 vCPUs (AMD EPYC).", "Together these used 9.5 vCPU-minutes."]}}